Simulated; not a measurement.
{"formula": "Cu2ZnGeSe4", "space_group": "I-42m", "property": "dielectric response", "method": {"name": "r²SCAN perturbation theory, at 0 K", "program": "dft", "known_error": "In our tests against measurements, in r²SCAN, electronic permittivities were typically 5% off (81 crystals)."}, "notes": ["The remaining notes are on the crystal's structure and ground state.", "r²SCAN puts Cu's and Ag's filled d levels too high, so such a compound's gap is typically 0.6 to 1.1 eV too narrow, and can close."], "structure": {"cell": {"a": 5.578, "c": 11.192}, "sites": [["Cu", "4d", 0, 0.5, 0.25], ["Zn", "2a", 0, 0, 0], ["Ge", "2b", 0, 0, 0.5], ["Se", "8i", 0.245, 0.245, 0.3709]], "relaxed_in": "r²SCAN", "starting_structure": "a calculated one from the Materials Project"}, "values": {"static_permittivity": null, "electronic_permittivity": null, "ionic_permittivity": null, "refractive_index": null, "principal_refractive_indices": null, "birefringence": null, "reflectance_below_the_gap": null, "electronic_polarisability_Å3_per_formula_unit": null, "static_permittivity_tensor": null, "electronic_permittivity_tensor": null, "born_charges_e": null, "infrared_active_frequencies_cm-1": null, "permittivity_that_each_adds": null, "other_optical_frequencies_cm-1": null, "highest_polar_longitudinal_frequency_cm-1": null}, "ground_state": {"method": "r²SCAN", "program": "dft", "energy_above_hull_meV_per_atom": 8, "magnetic_order": "none"}, "notes_on_the_results": {"notes": ["The numbers that follow are only as calculated, and are too unsure to count as results. In r²SCAN the gap is only 0.09 eV, which is too small for us to rely on the response to a field. The response to a field didn't converge with the k-points. The DFT code puts the error of ε∞ at 18.", "Electronic permittivity ε∞, with the ions held: 12.46 in the plane of a and b and 13.31 along c, with a mean of 12.74. Well below the gap and above the vibrations, the mean gives a refractive index of 3.570, and the birefringence is 0.119, with the higher index for a field along c.", "Born charges in e, as means over directions: Cu +0.95, Zn +2.22 (principal values +1.68, +2.50 and +2.50), Ge +2.62, Se −1.69 (principal values −2.62, −1.45 and −0.98).", "Static permittivity, with the ions free and the cell held: 15.4 in the plane of a and b and 14.7 along c, with a mean of 15.2. Of the 2.44 that the ions add to the mean permittivity, 0.89 comes from the vibration at 191 cm⁻¹ (kinetic energy 55% Se and 37% Cu), 0.53 from that at 245 cm⁻¹ (59% Ge and 41% Se) and 0.27 from that at 198 cm⁻¹ (62% Se, 21% Zn and 17% Cu). The lowest vibration that adds 0.1 or more is at 159 cm⁻¹ (48% Cu, 32% Zn and 14% Se), and adds 0.20. The polar vibrations' mean frequency, weighted by what each adds and taken over inverse squares, is 189 cm⁻¹.", "Optical vibrations at Γ, without the longitudinal shift, in cm⁻¹: 61* (×2), 72, 92*, 93* (×2), 157*, 159* (×2), 180, 181, 191* (×2), 193, 198* (×2), 215*, 218, 245* (×2), 264*. Those marked * are infrared-active. The lowest optical vibration's kinetic energy is 38% Se, 33% Cu and 22% Zn, and the highest one's 61% Ge and 34% Se. With the field that a long polar wave brings, the highest frequency in any direction is 273 cm⁻¹."]}, "run_times": {"this_property": ["r²SCAN DFPT Γ-point phonons, permittivity and Born charges with their ground state (8 atoms, 245 k-points, 672-point k-mesh for the field's response in a reduced basis): 8.9 min on 16 vCPUs (AMD EPYC).", "r²SCAN DFPT permittivity and Born charges with their ground state (8 atoms, 864 k-points, 1,728-point k-mesh for the field's response in a reduced basis): 6.5 min on 16 vCPUs (AMD EPYC).", "Together these used 4.1 vCPU-hours."]}}